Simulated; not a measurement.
{"formula": "PbY2O5", "space_group": "Pbam", "property": "band gap", "method": {"name": "HSE06, without phonons or spin–orbit coupling, but for the values that name the coupling", "program": "dft", "known_error": "In our tests on 150 semiconductors to which it gave 1 to 4 eV, HSE06 missed the measured gap by 0.3 eV on average, and was up to about 1 eV too narrow in ionic ones."}, "notes": ["The change that spin–orbit coupling makes to the gap is from HSE06 made self-consistent with it.", "Coordinates of k are in the reciprocal axes of the conventional cell."], "values": {"band_gap_eV": 2.42, "gap_type": "indirect", "valence_top_at": "zone-boundary point k = (0.5, 0.5, 0)", "conduction_bottom_at": "Γ", "least_direct_gap_eV": 2.55, "least_direct_gap_at": "Γ", "band_gap_with_spin_orbit_eV": 2.45, "least_direct_gap_with_spin_orbit_eV": 2.58}, "structure": {"cell": {"a": 6.241, "b": 9.63, "c": 3.306}, "sites": [["Pb", "2a", 0, 0, 0], ["Y", "4h", 0.0255, 0.3312, 0.5], ["O", "2c", 0, 0.5, 0], ["O", "4g", 0.1753, 0.8016, 0], ["O", "4h", 0.1655, 0.0991, 0.5]], "relaxed_in": "r²SCAN", "starting_structure": "a calculated one from the Alexandria database"}, "ground_state": {"method": "r²SCAN", "program": "dft", "energy_above_hull_meV_per_atom": 25, "band_gap_eV": 1.49, "band_gap_with_spin_orbit_eV": 1.51, "magnetic_order": "none"}, "run_times": {"this_property": ["HSE06 single point with band energies, 2 runs (16 atoms): 6 s (30 k-points, bands at 1 k-point) and 12 s (72 k-points, bands at 4 k-points) on 16 vCPUs (AMD EPYC).", "HSE06+SOC single point with band energies (16 atoms, 30 k-points, bands at 1 k-point): 52 s on 16 vCPUs (AMD EPYC).", "Together these used 19 vCPU-minutes."]}}